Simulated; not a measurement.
{"subject": "Segregation of Zr to the coincidence interface of Mo(110) with Ta-terminated WC-type TaN(0001)", "series": ["Guests at the coincidence interface of Mo(110) with Ta-terminated WC-type TaN(0001), in which the guest changes", "Zr at the interfaces of Mo (bcc), in which the other material or the faces that meet changes"], "method": "Plane-wave PAW r²SCAN, at a cutoff of 510 eV, with no spin–orbit coupling, zero-point energy or entropy. The periodic cell has 188 sites and one guest for every 1.05 nm² of the interface, 7.7 Å from its images. Its size is fixed, and its second interface, whose atoms are held, is 13.5 Å away across the Mo. The learned potential PET-MAD proposed forms at the interface from 45 starts. r²SCAN relaxed 9 of those forms, mostly the likeliest to be lowest. The perfect crystal, in a cell of 128 sites, was searched likewise. The starts had the guest both on sites and in holes, and an atom that it replaces goes to the perfect crystal. A guest beside a vacancy wasn't tried, and a large one may lie lower there. Nor was it tried on the sites of the TaN or inside that, where it may lie lower. Relaxations ran to 0.015 eV/Å, looser than the program's default, on 3 k-points with a Gaussian smearing of 0.25 eV. Each energy is a single point on 23 k-points, at a smearing of 0.15 eV, with a search for lower electronic states, extrapolated to no smearing. In those the program solves a few k-points and interpolates to the rest, which isn't its default, and the search's trials take a coarser mesh. The other cells' meshes are about as dense. The other methods are such single points on r²SCAN's lowest structures, scaled to their own volume of Mo: PBEsol (480 eV, lengths × 0.9932) and RPBE (480 eV, lengths × 1.008). Neighbours are an element's atoms up to 1.25 times as far as its nearest. A segregation energy is a form's energy less that of the guest's lowest form in the perfect crystal, so a negative one means that the interface binds it. Whether the guest would dissolve or precipitate isn't tested.", "known_errors": "In our tests on 6 cases at interfaces, twice the area moved the lowest segregation energy by 0.04 eV on average (8% of the mean size, and at most 0.11 eV), and the change in the work of separation by 0.07 eV on average (8% of the mean size, and at most 0.18 eV). Harder searches on other potentials found a form over 0.05 eV lower, in the bulk or at the interface, in none of 20 random cases, and on the faces in 4 of 20. None of those tests had a compound wire or SiO2. ", "lab_check": "Too few measurements could be compared to pass or fail our segregation energies at interfaces. Against the only one, a loosely measured enthalpy at Al's interface with Al₂O₃, r²SCAN bound the guest too weakly, by 57% of the measured size.", "clean_interface": {"method": "r²SCAN", "surface_cells_of_wire_and_partner": [15, 14], "angle_between_their_shortest_lattice_vectors_deg": 0.4, "wire_strain_percent": 0, "partner_principal_strains_percent": [1.4, -0.7], "wire_thickness_A": 13.5, "partner_thickness_A": 11.0, "wire_atoms_in_a_full_layer": 15, "wire_atoms_added_at_the_interface": 0, "wires_outer_layers": [{"atoms": 15, "spacing_from_the_partners_first_layer_A": 2.37}], "pairs_across_the_interface": {"Mo-N": {"shortest_A": 3.87}, "Mo-Ta": {"shortest_A": 2.72, "within_3.89_A": {"pairs_per_nm2": 53.2, "mean_A": 3.09}}}, "work_of_separation_J_m2": 5.8, "work_of_parting_one_layer_within_the_wire_J_m2": 6.04, "found_by": "learned potentials' searches over translations and the number of the wire's atoms, with the lowest forms relaxed in r²SCAN. The orientation and termination were chosen, and the interface was kept sharp."}, "in_the_perfect_crystal": [{"form": "in place of Mo", "r²SCAN": {"site_without_the_guest": {"neighbours": "14 Mo at a mean 2.91 Å", "Voronoi_volume_A3": 15.6}, "guest_to_neighbours_A": {"Mo": [2.78, 2.78, 2.78, 2.78, 2.78, 2.78, 2.78, 2.78, 3.17, 3.17, 3.17, 3.17, 3.17, 3.17]}, "guest_Voronoi_volume_A3": 16.4, "largest_move_of_the_host_A": 0.05, "guest_Bader_charge_e": 1.2, "guest_Hirshfeld_moment_muB": 0.0}, "PBEsol": {"guest_Hirshfeld_moment_muB": 0.0}, "RPBE": {"guest_Hirshfeld_moment_muB": 0.0}}], "at_the_interface": [{"form": "in place of Mo, 3.4 Å from the plane (the tightest site)", "such_places_per_nm2": 0.95, "r²SCAN": {"site_without_the_guest": {"neighbours": "14 Mo at a mean 2.91 Å", "Voronoi_volume_A3": 15.6}, "guest_to_neighbours_A": {"Mo": [2.72, 2.78, 2.78, 2.78, 2.79, 2.79, 2.8, 2.81, 3.16, 3.16, 3.17, 3.18, 3.19, 3.19]}, "guest_Voronoi_volume_A3": 16.4, "largest_move_of_the_host_A": 0.06, "guest_Bader_charge_e": 1.2, "guest_Hirshfeld_moment_muB": 0.0, "segregation_energy_eV": 0.07}, "PBEsol": {"guest_Hirshfeld_moment_muB": 0.0}, "RPBE": {"guest_Hirshfeld_moment_muB": 0.0}}, {"form": "in place of Mo, 3.4 Å from the plane", "such_places_per_nm2": 0.95, "r²SCAN": {"site_without_the_guest": {"neighbours": "14 Mo at a mean 2.91 Å", "Voronoi_volume_A3": 15.7}, "guest_to_neighbours_A": {"Mo": [2.74, 2.78, 2.78, 2.78, 2.79, 2.79, 2.8, 2.8, 3.15, 3.16, 3.19, 3.19, 3.19, 3.2]}, "guest_Voronoi_volume_A3": 16.4, "largest_move_of_the_host_A": 0.06, "guest_Bader_charge_e": 1.2, "guest_Hirshfeld_moment_muB": 0.0, "segregation_energy_eV": 0.07}}, {"form": "in place of Mo, 3.4 Å from the plane", "such_places_per_nm2": 0.95, "r²SCAN": {"site_without_the_guest": {"neighbours": "14 Mo at a mean 2.92 Å", "Voronoi_volume_A3": 15.7}, "guest_to_neighbours_A": {"Mo": [2.75, 2.77, 2.78, 2.78, 2.78, 2.79, 2.8, 2.8, 3.15, 3.15, 3.19, 3.19, 3.2, 3.21]}, "guest_Voronoi_volume_A3": 16.5, "largest_move_of_the_host_A": 0.06, "guest_Bader_charge_e": 1.2, "guest_Hirshfeld_moment_muB": 0.0, "segregation_energy_eV": 0.08}}, {"form": "in place of Mo, 1.2 Å from the plane", "such_places_per_nm2": 0.95, "r²SCAN": {"site_without_the_guest": {"neighbours": "10 Mo at a mean 2.91 Å and 3 Ta at a mean 2.99 Å", "Voronoi_volume_A3": 16.5}, "guest_to_neighbours_A": {"Mo": [2.76, 2.78, 2.8, 2.8, 2.82, 2.83, 3.15, 3.19, 3.21, 3.24], "Ta": [2.83, 2.95, 3.27]}, "guest_Voronoi_volume_A3": 17.4, "largest_move_of_the_host_A": 0.1, "guest_Bader_charge_e": 1.17, "guest_Hirshfeld_moment_muB": 0.0, "segregation_energy_eV": 0.09}}, {"form": "in place of Mo, 1.2 Å from the plane", "such_places_per_nm2": 0.95, "r²SCAN": {"site_without_the_guest": {"neighbours": "10 Mo at a mean 2.90 Å and 3 Ta at a mean 2.98 Å", "Voronoi_volume_A3": 16.3}, "guest_to_neighbours_A": {"Mo": [2.75, 2.77, 2.78, 2.79, 2.81, 2.83, 3.15, 3.19, 3.22, 3.22], "Ta": [2.82, 3.01, 3.17]}, "guest_Voronoi_volume_A3": 17.3, "largest_move_of_the_host_A": 0.12, "guest_Bader_charge_e": 1.17, "guest_Hirshfeld_moment_muB": 0.0, "segregation_energy_eV": 0.11}}, {"form": "in place of Mo, 1.2 Å from the plane (the roomiest site)", "such_places_per_nm2": 0.95, "r²SCAN": {"site_without_the_guest": {"neighbours": "10 Mo at a mean 2.92 Å and 4 Ta at a mean 3.14 Å", "Voronoi_volume_A3": 16.6}, "guest_to_neighbours_A": {"Mo": [2.79, 2.79, 2.8, 2.8, 2.81, 2.82, 3.17, 3.18, 3.22, 3.23], "Ta": [2.85, 2.9, 3.4, 3.5]}, "guest_Voronoi_volume_A3": 17.5, "largest_move_of_the_host_A": 0.13, "guest_Bader_charge_e": 1.17, "guest_Hirshfeld_moment_muB": 0.0, "segregation_energy_eV": 0.13}}], "lowest_form": {"segregation_energy_eV": {"r²SCAN": 0.07, "PBEsol": 0.08, "RPBE": 0.08}, "agreement": "The methods agree on the sign. In r²SCAN, PBEsol and RPBE the guest prefers the bulk. They span 0.01 eV, or 12% of the largest."}, "cohesion": {"method": "The cell is parted between its two materials by 13 Å of vacuum, with a dipole correction, and relaxed. The change in the work of separation is the guest's energy on the faces less that in its lowest form at the interface (Rice and Wang's measure), so a positive one strengthens it and a negative one embrittles it. This is ideal brittle parting, with no plasticity, and it matters only as far as the guest gathers there. r²SCAN relaxed 4 of the potential's forms on the faces. The two materials stay joined at the cell's second interface.", "lab_check": "This sort missed its lab check, of the sign of a guest's effect on adhesion. With the guest in the lowest form that counted on either face, r²SCAN (in some cases r²SCAN+rVV10) had the right sign in 12 of 13 cases where it lowers a measured adhesion, and in 6 of 11 where it raises one (3 of 11 before we found values on oxides' faces unsound, and stopped counting them). With the guest kept on the wire's face those were 9 of 13 and 9 of 11. Most of the measurements are loose, and a bare face can be far more reactive than a real one.", "doubts": ["Some of these results are doubtful; see the notes after them."], "with_the_guest_on_the_face_of_the_wire": {"form": "in place of Mo, 0.3 Å beyond the outermost plane of the face of Mo", "r²SCAN": {"site_without_the_guest": {"neighbours": "10 Mo at a mean 2.87 Å"}, "guest_off_that_site_A": 0.33, "guest_to_neighbours_A": {"Mo": [2.83, 2.83, 2.85, 2.85, 2.93, 2.94, 3.18, 3.18, 3.29, 3.3]}, "largest_move_of_the_host_A": 0.11, "guest_Bader_charge_e": 1.08, "guest_Hirshfeld_moment_muB": 0.0, "change_in_work_function_eV": -0.07, "segregation_energy_eV": -1.06}, "PBEsol": {"guest_Hirshfeld_moment_muB": 0.0}, "RPBE": {"guest_Hirshfeld_moment_muB": 0.0}, "change_in_work_of_separation_eV_per_guest": {"r²SCAN": -1.13, "PBEsol": -1.1, "RPBE": -1.01}, "at_this_coverage": {"r²SCAN": {"J_m2": -0.17, "percent_of_the_clean_work": -3.0}}, "agreement": "The methods agree on the sign. In r²SCAN, PBEsol and RPBE it lowers the work of separation of the interface. They span 0.12 eV, or 11% of the largest."}, "with_the_guest_on_the_face_of_the_other_material": {"form": "added, 2.2 Å beyond the outermost plane of the face of TaN", "r²SCAN": {"guest_to_neighbours_A": {"Ta": [2.8, 2.81, 2.82]}, "largest_move_of_the_host_A": 0.05, "guest_Bader_charge_e": 0.46, "guest_Hirshfeld_moment_muB": 1.34, "change_in_work_function_eV": -1.08, "segregation_energy_eV": -0.29}, "PBEsol": {"guest_Hirshfeld_moment_muB": 1.16}, "RPBE": {"guest_Hirshfeld_moment_muB": 1.25}, "change_in_work_of_separation_eV_per_guest": {"r²SCAN": -0.36, "PBEsol": 0.27, "RPBE": -0.05}, "at_this_coverage": {"r²SCAN": {"J_m2": -0.05, "percent_of_the_clean_work": -0.9}}, "agreement": "The methods disagree on the sign. In r²SCAN it lowers the work of this parting, which isn't the easiest. In PBEsol it raises the work of this parting, which isn't the easiest. In RPBE the value is within 0.05 eV of zero. They span 0.63 eV, or 175% of the largest."}, "notes_on_the_results": {"doubts": ["In r²SCAN, on the faces, the cell without the guest is magnetic, which may be an artefact."]}}, "structure": {"about": "The lowest form at the interface, relaxed in r²SCAN, in Å, from the guest outwards. The interface is normal to z.", "cell": [[0.0, 7.718, 0.0], [-13.643, 0.0, 0.0], [-0.869, -1.413, 24.556]], "atoms": "Zr 0.00 0.00 0.00; Mo -0.95 -1.19 2.25; Mo -0.93 2.62 -0.02; Mo 2.78 -0.03 0.00; Mo 0.94 -2.62 0.01; Mo 0.93 1.29 -2.29; Mo -2.79 0.00 -0.05; Mo -0.92 -1.32 -2.29; Mo 0.92 1.35 2.28; Mo 1.82 2.57 0.01; Mo -1.83 1.38 2.18; Mo -1.83 -2.59 -0.03; Mo -1.83 1.28 -2.27; Mo 1.84 -1.30 2.26; Mo 1.83 -1.31 -2.26; Mo -0.01 -3.77 2.24; Mo -3.65 -1.29 2.18; Mo 3.66 1.19 2.24; Mo 0.00 3.85 -2.25; Mo 3.63 1.26 -2.26; Mo -3.66 2.57 -0.06; Mo 3.64 -2.61 -0.01; Mo -3.64 -1.31 -2.28; Mo 0.01 -0.02 -4.50; Ta -0.10 0.28 4.57; Mo -2.74 -3.81 2.16; Mo 4.54 2.54 -0.03; Mo 2.73 3.84 -2.26; Mo -4.57 1.26 2.20; Mo -2.74 3.83 -2.28; Mo 4.54 -1.32 -2.27; Mo -0.91 2.56 -4.49; Ta 0.87 -2.43 4.57; Mo -4.57 -2.60 -0.08; Mo -4.56 1.27 -2.28; Mo -2.73 -0.02 -4.49; Mo 4.57 -1.42 2.22; Mo 0.92 -2.59 -4.50; Mo 2.73 -0.02 -4.52; Mo 2.76 -3.91 2.25; Ta 2.80 -0.11 4.58; Ta -2.06 -1.95 4.57; Mo 5.44 -0.05 -0.04; Mo -5.46 -0.03 -0.08; Mo 1.82 2.55 -4.50; Mo -1.81 -2.59 -4.48; Ta 1.83 2.58 4.57; Ta -3.05 0.86 4.58; Ta -1.08 3.01 4.57; N 1.18 -0.72 6.05; N -1.75 -0.21 6.02; Mo -3.65 2.56 -4.49; Mo 3.63 -2.60 -4.52; N 0.21 2.01 6.04; Ta 3.76 -2.80 4.57; N -0.77 -2.96 6.03; Mo 6.35 1.17 2.14; Mo -6.38 2.52 -0.06; Mo 6.35 1.26 -2.27; Mo -6.39 -1.36 2.14; Mo 6.36 -2.62 -0.05; Mo 4.53 2.54 -4.51; Mo -0.91 -1.29 -6.71; Ta -5.01 -1.21 4.59; Mo -4.56 -2.59 -4.49; Mo -6.39 -1.31 -2.28; Mo 0.92 1.29 -6.73; Ta 4.73 2.20 4.57; Mo 5.46 3.73 2.17; N 3.13 1.54 6.05; Mo 5.44 3.83 -2.27; Mo -1.82 1.28 -6.70; Mo -5.47 3.83 -2.27; Mo 5.44 -0.03 -4.51; Mo -5.48 -3.91 2.18; Mo -5.47 -0.03 -4.49; N -2.73 2.57 6.03; Mo 1.83 -1.29 -6.75; N 2.16 -3.45 6.05; Ta -4.04 -4.04 4.59; Ta 5.71 -0.53 4.57; N 4.10 -1.19 6.05; N -3.71 -2.36 6.04; Ta -0.13 0.38 7.46; N -4.69 0.43 6.05; Ta -5.99 1.61 4.59; Mo -3.64 -1.32 -6.68; Mo 0.01 3.86 -6.72; Mo 3.63 1.26 -6.76; Ta 0.84 -2.37 7.47; Ta -2.08 -1.83 7.46; Ta 2.79 -0.13 7.47; Ta 1.82 2.61 7.47; Ta -3.06 0.94 7.46; Ta -1.11 3.13 7.46; Mo -2.73 3.84 -6.68; Mo -4.55 1.24 -6.70; Mo -6.38 2.54 -4.50; Mo 6.35 -2.61 -4.51; Mo 2.73 3.85 -6.76; Mo 4.54 -1.32 -6.76; N 6.03 1.04 6.06; N 5.07 -3.93 6.05; Ta 3.77 -2.87 7.47; N -5.67 3.22 6.06; Mo 0.00 0.09 -8.93; Ta -6.97 -3.31 4.58; N 1.17 -0.71 8.91; Ta -5.01 -1.22 7.46; N -1.75 -0.16 8.91; Ta 4.74 2.11 7.47; N 0.19 2.04 8.91; N -6.64 -1.72 6.06; Mo -0.90 2.62 -8.90; Mo 6.35 1.24 -6.73; Mo 0.91 -2.48 -8.96; Mo -2.74 -0.04 -8.94; Mo -6.38 -1.34 -6.72; Ta -4.03 -4.00 7.46; Mo 2.73 0.02 -8.99; N -0.78 -2.93 8.91; Ta 5.71 -0.65 7.47; Mo -5.46 3.81 -6.71; Mo -1.82 -2.57 -8.92; Mo 5.44 3.82 -6.74; Mo 1.82 2.64 -8.98; N 3.12 1.53 8.91; N -2.73 2.60 8.90; Ta -5.98 1.55 7.47; N 2.14 -3.45 8.91; N 4.09 -1.22 8.91; N -3.71 -2.34 8.90; Mo -3.65 2.52 -8.93; Mo 3.65 -2.60 -8.99; N -4.68 0.43 8.91; Mo -4.57 -2.64 -8.90; Ta -0.13 0.38 10.36; Mo 4.56 2.50 -8.99; Mo -5.47 -0.11 -8.89; Mo 5.48 -0.11 -8.98; Ta 0.84 -2.37 10.35; Ta -2.08 -1.82 10.35; Ta 2.79 -0.14 10.35; Ta -6.96 -3.40 7.47; N 6.04 1.00 8.91; Ta 1.82 2.60 10.35; Ta -3.06 0.95 10.35; Ta -1.11 3.13 10.35; N 5.07 -3.96 8.91; N -5.66 3.20 8.91; Mo -6.37 2.44 -8.91; N -6.63 -1.75 8.91; Mo 6.38 -2.71 -8.95; Ta 3.76 -2.87 10.35; Ta -1.20 -0.50 -11.32; Ta 0.77 1.67 -11.30; Ta 1.74 -1.05 -11.31; Ta -5.01 -1.22 10.34; Ta 4.74 2.10 10.35; Ta -2.19 2.31 -11.33; Ta -4.03 -3.99 10.35; Ta 5.71 -0.65 10.35; N 1.18 -0.74 11.78; N -1.75 -0.20 11.79; N 0.20 2.00 11.79; Ta 3.67 1.26 -11.31; Ta -3.17 -2.58 -11.33; Ta -5.98 1.55 10.35; Ta -4.14 0.24 -11.33; Ta -0.21 4.43 -11.31; N -0.77 -2.97 11.79; N 3.13 1.52 11.76; Ta 2.71 3.96 -11.31; Ta 4.64 -1.43 -11.31; N -2.74 2.59 11.78; N 2.15 -3.47 11.77; N 4.10 -1.20 11.76; N -3.72 -2.34 11.76; N -4.69 0.45 11.76; Ta -5.12 3.05 -11.33; Ta -6.96 -3.40 10.35; Ta -6.09 -1.88 -11.32; Ta 6.58 0.87 -11.31; Ta 5.60 3.59 -11.31; N 6.04 1.04 11.76; N 5.07 -3.94 11.76; N -6.64 -1.72 11.76; N -5.67 -4.49 11.76"}, "run_times": ["relaxations with the learned potential PET-MAD, which propose the guest's sites, 3 runs (128 to 188 atoms): 69 to 277 s each on 16 vCPUs (AMD EPYC, Intel Xeon).", "r²SCAN relaxation, 4 runs (128 to 129 atoms): 151 to 4,467 s each on 8 vCPUs (AMD EPYC, Intel Xeon).", "r²SCAN single point, with a search for lower electronic states, in the DFT code, 2 runs (128 to 188 atoms): 35 to 348 s each on one H200.", "r²SCAN single point, with a search for lower electronic states, in the DFT code, 5 runs (128 to 189 atoms): 36 to 336 s each on one H100.", "PBEsol stresses of the perfect crystal, for its lattice, in the DFT code (1 atoms): 5 s on 16 vCPUs (AMD EPYC).", "PBEsol single point, with a search for lower electronic states, in the DFT code, 5 runs (128 to 189 atoms): 28 to 57 s each on one H100.", "PBEsol single point, with a search for lower electronic states, in the DFT code (128 atoms): 269 s on 16 vCPUs (AMD EPYC).", "RPBE stresses of the perfect crystal, for its lattice, in the DFT code (1 atoms): 4 s on 16 vCPUs (AMD EPYC).", "RPBE single point, with a search for lower electronic states, in the DFT code, 5 runs (128 to 189 atoms): 24 to 68 s each on one H100.", "RPBE single point, with a search for lower electronic states, in the DFT code (128 atoms): 164 s on 16 vCPUs (AMD EPYC).", "r²SCAN relaxation, 12 runs (188 atoms): 272 to 1,493 s each on 16 vCPUs (AMD EPYC, Intel Xeon).", "r²SCAN single point, with a search for lower electronic states, in the DFT code, 7 runs (188 atoms): 1,258 to 6,379 s each on 16 vCPUs (AMD EPYC, Intel Xeon).", "PBEsol single point, with a search for lower electronic states, in the DFT code, 2 runs (188 atoms): 36 to 40 s each on one H200.", "RPBE single point, with a search for lower electronic states, in the DFT code, 2 runs (188 atoms): 43 to 45 s each on one H200.", "r²SCAN relaxation, 6 runs (188 to 189 atoms): 23 to 60 s each on one H100."]}